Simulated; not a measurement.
{"formula": "Hf2ZrNiPd3As4", "space_group": "Pm", "property": "orbital make-up of the electronic states", "method": {"name": "r²SCAN, with Löwdin's projections of the states", "program": "our DFT code", "known_error": "In our tests on 61 crystals, our DFT code and VASP agreed within 0.05 eV on a centre and 1 point on a share nine times in ten, but another choice of orbitals often changes a share by 10 to 60% of itself, and typically moves a centre by 0.1 eV, or by 0.3 for an early metal's d and 0.7 for a metal's p."}, "notes": ["Our DFT code projects the states on free atoms' orbitals, made orthogonal by Löwdin's method, and our own script averages over energy, so counts and shares are approximate.", "A shell's centre is the mean energy of the middle 80% of its filled states, over all its element's atoms, and its marks are the means around their 10% and 90% points. Its count includes its share of the bonds, so a formally empty shell has one too.", "Energies are from the Fermi level, and states are counted down to −12 eV, or −17 for Hf 5d, Zr 4d, As 4s and As 4p. A shell may have gaps between its marks, so its centre is a mean and needn't be a level. Weight in a distant band can pull a mark far out, and the centre too.", "Densities of states are of both spins, and are converged to about 5%, except beside narrow peaks and in dips. Those at the Fermi level are averaged over about 0.1 eV, so beside a steep edge they take in its tail.", "The rest of the states lies in shells that aren't named, such as most elements' outer s, or in no orbital, as between the atoms. Most metals' empty p shells aren't projected on, so their neighbours' counts and shares take in part of that weight.", "These states are calculated without spin–orbit coupling, which would split Hf 5d."], "values": {"filled_shells": {"Hf 5d": {"electrons_per_atom": 3.0, "centre_eV": -3.25, "lower_mark_eV": null, "upper_mark_eV": -0.8}, "Zr 4d": {"electrons_per_atom": 3.1, "centre_eV": -3.07, "lower_mark_eV": -7.6, "upper_mark_eV": -0.8}, "Ni 3d": {"electrons_per_atom": 8.9, "centre_eV": -2.14, "lower_mark_eV": -4.0, "upper_mark_eV": -1.0}, "Pd 4d": {"electrons_per_atom": 9.2, "centre_eV": -3.91, "lower_mark_eV": -5.7, "upper_mark_eV": -1.9}, "As 4s": {"electrons_per_atom": 1.5, "centre_eV": -12.17, "lower_mark_eV": -13.1, "upper_mark_eV": -7.5}, "As 4p": {"electrons_per_atom": 3.7, "centre_eV": -4.28, "lower_mark_eV": -6.5, "upper_mark_eV": -1.3}}, "states_at_the_fermi_level_per_eV_per_atom": 0.11, "mean_states_per_eV_per_atom_in_ranges_from_the_fermi_level": {"−1.5 to 0 eV": 0.5, "−0.3 to 0 eV": 0.12, "0 to 0.3 eV": 0.21, "0 to 1.5 eV": 0.48}, "shares_at_the_fermi_level_percent": {"Hf 5d": 27, "Zr 4d": 20, "As 4p": 19, "Pd 4d": 14, "Ni 3d": 13, "As 4s": 1, "the rest": 5}, "states_at_the_fermi_level_per_eV_per_atom_of_its_element": {"Hf 5d": 0.17, "Zr 4d": 0.24, "Ni 3d": 0.16, "Pd 4d": 0.059, "As 4s": 0.004, "As 4p": 0.059}}, "structure": {"cell": {"a": 6.59, "b": 3.882, "c": 7.515, "beta": 90.2}, "sites": [["Hf", "1a", 0, 0, 0], ["Hf", "1b", 0.4368, 0.5, 0.5178], ["Zr", "1a", 0.5108, 0, 0.1364], ["Ni", "1a", 0.5954, 0, 0.7663], ["Pd", "1a", 0.1071, 0, 0.3856], ["Pd", "1b", 0.3427, 0.5, 0.8834], ["Pd", "1b", 0.8141, 0.5, 0.2577], ["As", "1a", 0.203, 0, 0.7011], ["As", "1a", 0.7157, 0, 0.4665], ["As", "1b", 0.2191, 0.5, 0.1981], ["As", "1b", 0.7335, 0.5, 0.9147]], "relaxed_in": "r²SCAN", "starting_structure": "a calculated one from the Open Quantum Materials Database"}, "ground_state": {"method": "r²SCAN", "program": "our DFT code", "energy_above_hull_meV_per_atom": 18, "magnetic_order": "none"}, "notes_on_the_results": {"notes": ["Part of Hf 5d lies far down, among the s bands, which pull its lower mark down to −8.6 eV, so that isn't given as a value.", "Within 1.5 eV of the Fermi level the density of states, per eV and atom and averaged over about 0.1 eV, is highest (0.98) at −0.90 eV. Within 1.5 eV of the Fermi level it is lowest (0.100) at −0.05 eV."]}, "run_times": {"this_property": ["Our DFT code, r²SCAN single point with density of states (11 atoms, 270 k-points, 1,530-point k-mesh for the density of states): 2.3 min on 16 vCPUs (AMD EPYC)."]}}